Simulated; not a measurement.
{"formula": "PdPt3Cu2", "space_group": "Fddd", "property": "electric field gradients and quadrupole couplings", "method": {"name": "r²SCAN", "program": "our DFT code", "known_error": "These runs use's own PAW data, which differ from the ground state's."}, "notes": ["The gradients are for atoms at rest. Vzz is the tensor's principal value of largest size. A coupling is the size of eQVzz/h, for the isotope's tabulated quadrupole moment Q (Stone, IAEA, INDC(NDS)-0833, 2021). A site's number counts its element's sites in the structure's order.", "Spin–orbit coupling is left out, which can move the gradients at and beside Pt. In our tests it moved some heavy elements' by next to nothing, and Bi's in Bi₂Se₃ by over half."], "caution": "Some of these results are doubtful; see the notes after them.", "values": {"sites": {"Pd": {"Vzz_1e21_V_per_m2": 1.62, "asymmetry": 0.69, "isotope": "105Pd", "quadrupole_coupling_size_MHz": 25.9, "highest_NQR_line_MHz": 7.21}, "Pt1": {"Vzz_1e21_V_per_m2": -3.21, "asymmetry": 0.45, "Vzz_axis": "along a (towards a neighbouring Pd)"}, "Pt2": {"Vzz_1e21_V_per_m2": -8.2, "asymmetry": 0.31, "Vzz_axis": "at 80° to its shortest bond (to Pt)"}, "Cu": {"Vzz_1e21_V_per_m2": -0.86, "asymmetry": 0.89, "isotope": "63Cu", "quadrupole_coupling_size_MHz": 4.56, "highest_NQR_line_MHz": 2.56}}}, "structure": {"origin_choice": 2, "cell": {"a": 5.439, "b": 7.665, "c": 16.276}, "sites": [["Pd", "8a", 0.125, 0.125, 0.125], ["Pt", "8b", 0.125, 0.125, 0.625], ["Pt", "16g", 0.125, 0.125, 0.4608], ["Cu", "16g", 0.125, 0.125, 0.292]], "relaxed_in": "r²SCAN", "starting_structure": "a calculated one from the Alexandria database"}, "ground_state": {"method": "r²SCAN", "program": "our DFT code", "energy_above_hull_meV_per_atom": 24, "magnetic_order": "none"}, "notes_on_the_results": {"notes": ["At Pt1, a coarser mesh of k-points changes the gradient by 6%.", "By Löwdin's projections in our DFT code, Pt1's d orbitals hold 9.00 electrons, and dxy + dx²−y² − (dxz + dyz)/2 − dz² is −0.07, with z along the axis of Vzz; Pt2's d orbitals hold 9.04 electrons, and dxy + dx²−y² − (dxz + dyz)/2 − dz² is −0.23, with z along the axis of Vzz. These counts move charge from anions to cations, so they compare only between sites with like neighbours, and to about 0.03 electron. A positive imbalance makes Vzz more positive, but uneven p orbitals, which aren't counted, often outweigh it.", "The gradient at Pd, Pt1 and Pt2 is what is left of large parts that cancel. In our repeats of gradients over 0.3 × 10²¹ V/m² that passed our other checks, our DFT code's and VASP's sizes differed by over a quarter at 3 of 36 sites of Pd.", "At Pd and Cu, a coarser mesh of k-points may change the gradient by up to a quarter, or by 0.04 × 10²¹ V/m² where it is small.", "We haven't compared a gradient at Pt1 and Pt2 with measurement, so the known error doesn't cover it.", "Where the asymmetry is near 1, Vzz's sign and axis say little.", "The remaining notes are on the crystal's structure and ground state.", "Another structure of this formula, one from OQMD in space group P-3m1, lies 17 meV per atom below the crystal."]}, "run_times": {"this_property": ["Our DFT code, r²SCAN single point with electric field gradients (12 atoms, 1,080 k-points): 2.3 min on 4 vCPUs (Intel Xeon).", "Our DFT code, r²SCAN single point with electric field gradients on a coarser k-mesh as a check (12 atoms, 504 k-points): 71 s on 4 vCPUs (Intel Xeon).", "Our DFT code, r²SCAN single point (12 atoms, 504 k-points): 93 s on 4 vCPUs (Intel Xeon).", "Together these used 20 vCPU-minutes."]}}